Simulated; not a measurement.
{"reaction": "Sc(nPr)3 → Sc(nPr)2 + nPr", "what": "Loss of nPr from tripropylscandium as a radical, in the gas", "ligands": {"nPr": "propyl"}, "about": "Each species is calculated as one uncharged molecule in vacuum, in its lowest form found, whatever its form in a real solid, liquid or vapour. Molecules are chosen to fill series, and some have never been made.", "series": ["Loss of nPr from M(nPr)3 as a radical, in the gas", "Loss of X from ScX3 as a radical, in the gas", "Loss of nPr from Sc(nPr)Z2 as a radical, in the gas"], "method": {"program": "The DFT code, in Gaussian basis sets, with all electrons and scalar relativity (X2C).", "structures": "Shapes, conformers and spins were searched with the learned potential OrbMol-v2. The lowest few of each spin were then relaxed in PBE0-D3(BJ), which also gave the harmonic vibrations. That used x2c-TZVPPall on C and H, and the energies' basis on other atoms.", "energies": "Single points on those structures, each with a search for lower electronic states, in x2c-TZVPPall (quadruple zeta from K on) with added diffuse functions, and with no counterpoise correction. Open shells are unrestricted, and so is a singlet where that lowers it. Each species has the spin that is lowest in ωB97M-V, which is the main method. ωB97M(2) is a double hybrid. Its second-order term can fail badly for a partly filled d shell, above all in the first row.", "CCSD(T)": "On restricted Hartree–Fock orbitals, in x2c-TZVPPall, plus MP2's change on going to x2c-QZVPPall with added diffuse functions. Hf to Hg instead have cc-pwCVTZ-PP and cc-pwCVQZ-PP, with core potentials. The valence is correlated, with any shells just under it, and the rest is frozen. It isn't extrapolated to a complete basis.", "thermal_terms": "An ideal gas at 1 bar, of rigid rotors with PBE0-D3(BJ)'s unscaled harmonic vibrations. The entropy of modes under about 100 cm⁻¹ is damped by Grimme's formula. Only one conformer counts, so entropies and free energies of floppy molecules are rough. All the methods share these terms, and the spin–orbit shift.", "charges_and_bond_orders": "Intrinsic charges and spin populations come from the DFT code's own form of intrinsic atomic orbitals, and bond orders are Wiberg–Mayer indices in similar orbitals.", "spin_orbit_coupling": "Only degenerate radicals' first-order lowering is counted, from their PBE0 orbitals, or for a free atom from the DFT code's built-in PBE atom."}, "check_against_measurements": "This reaction counts as unchecked, as the check had too few cases like it. On 30 measured transition metals' bond enthalpies (nearly all to F, Cl or methyl, and none of them to Zr or Hf), ωB97M-V is off by a mean of 18 kJ/mol (4.8%), and passes the marks that were set beforehand.", "check_of_the_search": "Of 139 random reactions that were searched again, with 2.5 times the effort and other random starts, 0 of 263 species and 2 of 32 saddles came out over 4 kJ/mol lower. The largest fall in a barrier was 41 kJ/mol (13%). The reaction enthalpies moved by a mean of 0.1 kJ/mol (0.04%). That leaves out 1 whose repeat hadn't ended.", "products_less_reactants": {"enthalpy_at_298_K_kJ_per_mol": {"ωB97M-V": 291.1, "PBE0-D3(BJ)": 277.9, "r²SCAN-D4": 274.0, "ωB97M(2)": 292.4, "CCSD(T)": 306.8}, "agreement": "The 5 values agree on its sign. They span 33 kJ/mol, or 11% of ωB97M-V's.", "its_parts_kJ_per_mol": {"ωB97M-V electronic energy": 298.9, "spin–orbit shift": 0.0, "PBE0-D3(BJ) zero-point energy": -11.6, "heating to 298 K": 3.7}, "PBE0-D3(BJ)_entropy_at_298_K_J_per_mol_K": 206, "ωB97M-V_Gibbs_energy_at_1_bar_kJ_per_mol": {"298 K": 230, "500 K": 188, "700 K": 147}, "D3(BJ)_dispersion's_part_of_PBE0's_value_kJ_per_mol": 19.6}, "the_broken_bond_in_PBE0-D3(BJ)": {"ligand": "nPr", "distances_Å": {"Sc–C": 2.189}, "bond_order": 0.71, "relaxed_force_constant_N_per_m": 158, "ligand's_intrinsic_charge_e": -0.42, "ligand's_Bader_charge_e": -0.61, "electronic_energy_to_part_the_unrelaxed_fragments_kJ_per_mol": 330, "their_relaxation_afterwards_kJ_per_mol": {"the rest": -7, "the ligand": -38}}, "ceilings_on_the_rate": {"method": "A rough ceiling, as no path was searched: the equilibrium constant, times the rate at which the two products would rejoin if every collision of hard spheres 5 Å across did so, and at most kT/h. A barrier to rejoining, a change of spin or the need to line up makes the real rate lower, perhaps by powers of ten. It's the forward rate alone, in the high-pressure limit, so a small molecule at a reactor's pressure can be far slower, and a surface far faster. The rates aren't checked against measurements, and an error of 10 kJ/mol changes one 8-fold at 300 °C. The methods share their entropies, whose error can be tenfold too, and isn't in the spread.", "200 °C": {"log10_of_the_rate_per_s": {"ωB97M-V": -11.5, "PBE0-D3(BJ)": -10.1, "r²SCAN-D4": -9.6, "ωB97M(2)": -11.7, "CCSD(T)": -13.3}, "spread_across_methods_in_powers_of_ten": 3.6, "in_ωB97M-V": {"set_by": "the products' parting", "ΔH_kJ_per_mol": 290, "log10_of_the_prefactor_of_exp(−ΔH/RT)_per_s": 20.5}}, "300 °C": {"log10_of_the_rate_per_s": {"ωB97M-V": -6.0, "PBE0-D3(BJ)": -4.8, "r²SCAN-D4": -4.4, "ωB97M(2)": -6.1, "CCSD(T)": -7.4}, "spread_across_methods_in_powers_of_ten": 3.0, "in_ωB97M-V": {"set_by": "the products' parting", "ΔH_kJ_per_mol": 289, "log10_of_the_prefactor_of_exp(−ΔH/RT)_per_s": 20.4}}, "400 °C": {"log10_of_the_rate_per_s": {"ωB97M-V": -2.1, "PBE0-D3(BJ)": -1.0, "r²SCAN-D4": -0.7, "ωB97M(2)": -2.2, "CCSD(T)": -3.3}, "spread_across_methods_in_powers_of_ten": 2.5, "in_ωB97M-V": {"set_by": "the products' parting", "ΔH_kJ_per_mol": 288, "log10_of_the_prefactor_of_exp(−ΔH/RT)_per_s": 20.3}}}, "species": [{"species": "Sc(nPr)3", "name": "tripropylscandium", "formula": "C9H21Sc", "spin": "singlet", "starts_relaxed": {"by the learned potential": 56, "by DFT, until clearly higher": 2}, "in_PBE0-D3(BJ)": {"bonds_to_the_centre": [{"ligand": "nPr", "count": 3, "distances_Å": {"Sc–C": 2.189}, "bond_order": 0.71, "relaxed_force_constant_N_per_m": 158, "ligand's_intrinsic_charge_e": -0.42}], "angles_degrees": {"C–Sc–C": [118, 120, 122]}, "centre's_charge_e": {"intrinsic": 1.24, "Bader": 1.83}, "dipole_moment_D": 0.59, "highest_filled_level_eV": -5.83, "orbital_gap_eV": 5.34, "zero_point_energy_kJ_per_mol": 721.2, "entropy_at_298_K_J_per_mol_K": 518, "strongest_harmonic_infrared_bands_[cm⁻¹,km/mol]": [[548, 109], [569, 91], [2630, 143], [3041, 84], [3057, 73]], "atoms_Å": "Sc 0.000 0.000 0.000; C 1.115 -2.686 2.284; C 0.262 -2.345 1.072; C -0.929 -1.442 1.360; H 1.446 -1.774 2.785; H 2.003 -3.262 2.015; H 0.529 -3.266 2.999; H 0.998 -1.882 0.343; H -0.039 -3.257 0.550; H -1.879 -1.895 1.074; H -0.977 -1.184 2.420; C 0.841 -1.017 -2.575; C -0.642 -0.925 -2.226; C -1.047 0.496 -1.852; H 1.052 -0.409 -3.456; H 1.161 -2.042 -2.766; H 1.506 -0.620 -1.787; H -0.848 -1.623 -1.379; H -1.234 -1.374 -3.030; H -0.683 1.213 -2.591; H -2.133 0.593 -1.763; C 0.236 2.113 2.079; C 0.962 2.163 0.740; C 1.886 0.966 0.541; H -0.483 2.926 2.191; H -0.317 1.173 2.232; H 0.957 2.164 2.896; H 0.189 2.203 -0.075; H 1.448 3.136 0.618; H 2.432 0.732 1.457; H 2.606 1.146 -0.262"}}, {"species": "Sc(nPr)2", "name": "dipropylscandium", "formula": "C6H14Sc", "spin": "doublet", "⟨S²⟩_in_ωB97M-V": 0.752, "starts_relaxed": {"by the learned potential": 36, "by DFT, until clearly higher": 3}, "in_PBE0-D3(BJ)": {"bonds_to_the_centre": [{"ligand": "nPr", "count": 2, "distances_Å": {"Sc–C": 2.162}, "bond_order": 0.82, "relaxed_force_constant_N_per_m": 146, "ligand's_intrinsic_charge_e": -0.43}], "angles_degrees": {"C–Sc–C": [117]}, "centre's_charge_e": {"intrinsic": 0.87, "Bader": 1.22}, "centre's_intrinsic_spin_population": 1.02, "dipole_moment_D": 1.47, "highest_filled_level_eV": -4.32, "orbital_gap_eV": 2.7, "zero_point_energy_kJ_per_mol": 478.0, "entropy_at_298_K_J_per_mol_K": 437, "strongest_harmonic_infrared_bands_[cm⁻¹,km/mol]": [[441, 80], [2944, 54], [3005, 115], [3092, 128], [3112, 82]], "atoms_Å": "Sc 0.000 0.000 0.000; C 3.469 0.888 -0.558; C 3.135 0.108 0.704; C 1.935 -0.812 0.519; H 4.341 1.531 -0.421; H 3.682 0.210 -1.389; H 2.634 1.526 -0.864; H 4.026 -0.454 1.014; H 2.939 0.814 1.519; H 2.148 -1.551 -0.273; H 1.750 -1.405 1.431; C 0.521 2.270 2.774; C 0.600 2.846 1.369; C -0.297 2.106 0.385; H 0.839 1.223 2.794; H -0.504 2.306 3.152; H 1.154 2.818 3.476; H 0.349 3.914 1.414; H 1.639 2.806 1.024; H -1.351 2.183 0.708; H -0.261 2.577 -0.612"}}, {"species": "nPr", "name": "propyl radical", "formula": "C3H7", "smiles": "[CH2]CC", "spin": "doublet", "⟨S²⟩_in_ωB97M-V": 0.753}], "run_times": ["search over shapes, conformers and spins, with the learned potential OrbMol-v2, 3 runs (10 to 31 atoms): 22 to 209 s each on 4 vCPUs (AMD EPYC, Intel Xeon).", "PBE0-D3(BJ) relaxations and vibrations, in the DFT code (31 atoms): 395 s on 16 vCPUs (AMD EPYC).", "single points in four functionals, with PBE0's charges and bond orders, in the DFT code (31 atoms): 151 s on 16 vCPUs (AMD EPYC).", "PBE0-D3(BJ) relaxations and vibrations, in the DFT code (21 atoms): 384 s on 8 vCPUs (AMD EPYC).", "single points in four functionals, with PBE0's charges and bond orders, in the DFT code (21 atoms): 363 s on 8 vCPUs (AMD EPYC).", "PBE0-D3(BJ) relaxations and vibrations, in the DFT code (10 atoms): 15 s on 4 vCPUs (AMD EPYC).", "single points in four functionals, with PBE0's charges and bond orders, in the DFT code (10 atoms): 35 s on 4 vCPUs (AMD EPYC).", "CCSD(T) in a triple-zeta basis, and MP2 in a quadruple-zeta one, in the DFT code (31 atoms): 46 s on one H200.", "CCSD(T) in a triple-zeta basis, and MP2 in a quadruple-zeta one, in the DFT code, in which at least one calculation stopped for want of memory (21 atoms): 500 s on 16 vCPUs (AMD EPYC).", "CCSD(T) in a triple-zeta basis, and MP2 in a quadruple-zeta one, in the DFT code (21 atoms): 1,786 s on 32 vCPUs (AMD EPYC).", "CCSD(T) in a triple-zeta basis, and MP2 in a quadruple-zeta one, in the DFT code (10 atoms): 22 s on 8 vCPUs (AMD EPYC).", "PBE0-D3(BJ) single points of the two unrelaxed fragments, in the DFT code (21 atoms): 16 s on 8 vCPUs (AMD EPYC)."]}